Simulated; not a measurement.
{"formula": "Ca2MgCu3Sn4", "space_group": "P-4m2", "property": "electric field gradients and quadrupole couplings", "method": {"name": "r²SCAN", "program": "dft", "known_error": "In our tests on 74 crystals, 83 quadrupole couplings of various elements lay typically 10% from the measured ones, and within 25% four times in five, though small ones can be far off."}, "notes": ["The gradients are for atoms at rest. Vzz is the tensor's principal value of largest size. A coupling is the size of eQVzz/h, for the isotope's tabulated quadrupole moment Q (Stone, IAEA, INDC(NDS)-0833, 2021). A site's number counts its element's sites in the structure's order.", "Spin–orbit coupling is left out, which can move the gradients at and beside Sn. In our tests it moved some heavy elements' by next to nothing, and Bi's in Bi₂Se₃ by over half."], "caution": "Some of these results are doubtful; see the notes after them.", "values": {"sites": {"Ca": {"Vzz_1e21_V_per_m2": 1.41, "asymmetry": 0.15, "isotope": "43Ca", "quadrupole_coupling_size_MHz": 1.39, "highest_NQR_line_MHz": 0.297}, "Mg": {"Vzz_1e21_V_per_m2": -0.55, "asymmetry": 0.0, "isotope": "25Mg", "quadrupole_coupling_size_MHz": 2.66, "highest_NQR_line_MHz": 0.798}, "Cu1": {"Vzz_1e21_V_per_m2": -0.1, "asymmetry": 0.0, "Vzz_axis": "along c", "isotope": "63Cu", "quadrupole_coupling_size_MHz": 0.537, "highest_NQR_line_MHz": 0.269}, "Cu2": {"Vzz_1e21_V_per_m2": -3.06, "asymmetry": 0.1, "Vzz_axis": "along c (towards a neighbouring Sn)", "isotope": "63Cu", "quadrupole_coupling_size_MHz": 16.3, "highest_NQR_line_MHz": 8.16}, "Sn1": {"Vzz_1e21_V_per_m2": -15.4, "asymmetry": 0.0}, "Sn2": {"Vzz_1e21_V_per_m2": -16.4, "asymmetry": 0.0}, "Sn3": {"Vzz_1e21_V_per_m2": 9.56, "asymmetry": 0.71}}}, "structure": {"cell": {"a": 4.346, "c": 11.666}, "sites": [["Ca", "2g", 0, 0.5, 0.256], ["Mg", "1a", 0, 0, 0], ["Cu", "1b", 0.5, 0.5, 0], ["Cu", "2g", 0, 0.5, 0.6353], ["Sn", "1c", 0.5, 0.5, 0.5], ["Sn", "1d", 0, 0, 0.5], ["Sn", "2g", 0, 0.5, 0.853]], "relaxed_in": "r²SCAN", "starting_structure": "a calculated one from the Alexandria database"}, "ground_state": {"method": "r²SCAN", "program": "dft", "energy_above_hull_meV_per_atom": 50, "magnetic_order": "none"}, "notes_on_the_results": {"notes": ["At Cu1, a coarser mesh of k-points changes the gradient by 35%.", "By Löwdin's projections, Cu1's d orbitals hold 9.78 electrons, and dxy + dx²−y² − (dxz + dyz)/2 − dz² is +0.03, with z along the axis of Vzz; Cu2's d orbitals hold 9.74 electrons, and dxy + dx²−y² − (dxz + dyz)/2 − dz² is 0.00, with z along the axis of Vzz. These counts move charge from anions to cations, so they compare only between sites with like neighbours, and to about 0.03 electron. A positive imbalance makes Vzz more positive, but uneven p orbitals, which aren't counted, often outweigh it.", "At Ca, Mg, Sn1, Sn2 and Sn3, a coarser mesh of k-points may change the gradient by up to a quarter, or by 0.04 × 10²¹ V/m² where it is small."]}, "run_times": {"this_property": ["r²SCAN single point with electric field gradients, 2 runs (10 atoms): 18 s (864 k-points) and 25 s (1,800 k-points) on 16 vCPUs (AMD EPYC).", "r²SCAN single point (10 atoms, 384 k-points): 29 s on 4 vCPUs (AMD EPYC).", "Together these used 13 vCPU-minutes."]}}